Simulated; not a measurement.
{"formula": "BaPdGa3", "space_group": "I4mm", "property": "relaxed structure and formation energy", "method": {"name": "r²SCAN", "program": "dft", "known_error": "On alloys and other crystals with few anions or none in our tests, it missed measured formation enthalpies by 0.05 eV per atom and volumes by 1.5% on average. Its competing phases and elements may have used any of our builds. Put on one zero, their energies agreed within 0.13 meV per atom in nine of ten, but about one magnetic run in fifty ended in another state."}, "notes": ["The hull is built from a list of measured and predicted phases of these elements, in the same method. Most of those were relaxed by a learned potential and then loosely by DFT, which in a few left the potential's cell as it was.", "In our tests the cohesive energies of 22 transition metals missed by 0.4 eV per atom on average, and a compound carries its elements' errors in proportion.", "The states at the Fermi level are averaged over about 0.1 eV.", "A label such as Ga1 counts that element's sites, in the structure's order.", "The formation energy is relative to bcc Ba, fcc Pd (ferromagnetic in r²SCAN, unlike the real metal; the moments lower that metal by about 10 meV per Pd atom) and α-Ga."], "values": {"formation_energy_eV_per_atom": -0.6, "energy_above_hull_meV_per_atom": 24, "cohesive_energy_eV_per_atom": 3.53, "band_gap_eV": 0.0, "states_at_fermi_level_per_eV_per_atom": 0.43, "unenhanced_sommerfeld_coefficient_mJ_per_K2_per_mol_of_atoms": 1.0, "density_g_per_cm3": 6.86, "volume_Å3_per_atom": 21.93, "magnetic_order": "none", "dimensions_of_bonding": 3, "is_polar": true, "nearest_neighbours_Å": {"Pd–Ga": 2.58, "Ba–Ga": 3.39}, "neighbours": {"Ba": "12 Ga (4 at 3.39, 4 at 3.52 and 4 at 3.53 Å) and 4 Pd at 3.49 Å", "Pd": "5 Ga (4 at 2.58 and 1 at 2.65 Å) and 4 Ba at 3.49 Å", "Ga1": "1 Pd at 2.65 Å, 4 Ga at 2.72 Å and 4 Ba at 3.39 Å", "Ga2": "2 Pd at 2.58 Å, 6 Ga (2 at 2.72 and 4 at 3.18 Å) and 4 Ba (2 at 3.52 and 2 at 3.53 Å)"}, "lowest_mixture_of_other_formulas": [{"formula": "BaGa4", "space_group": "I4/mmm", "share_of_atoms": 0.5, "formation_energy_eV_per_atom": -0.509, "structure_is_from": "the Materials Project"}, {"formula": "BaPd2Ga2", "space_group": "P2_1/c", "share_of_atoms": 0.5, "formation_energy_eV_per_atom": -0.739, "structure_is_by_analogy": true}], "energy_above_that_mixture_meV_per_atom": 24}, "structure": {"cell": {"a": 4.491, "c": 10.877}, "sites": [["Ba", "2a", 0, 0, 0], ["Pd", "2a", 0, 0, 0.3665], ["Ga", "2a", 0, 0, 0.61], ["Ga", "4b", 0, 0.5, 0.2505]], "relaxed_in": "r²SCAN", "before_relaxation": {"source": "a guess, made by putting other elements into a known structure and scaling its cell", "space_group": "I4mm", "cell": {"a": 4.506, "c": 11.063}, "sites": [["Ba", "2a", 0, 0, 0], ["Pd", "2a", 0, 0, 0.3733], ["Ga", "2a", 0, 0, 0.5977], ["Ga", "4b", 0, 0.5, 0.2628]]}}, "notes_on_the_results": {"notes": ["DFT reaches this structure both by itself and after a learned potential has taken the relaxation's first steps. No distortion of lower symmetry was looked for, except any that an order of spins or orbitals brings, so the crystal may be unstable against one.", "Another structure of this formula, one built by analogy with a form of SrPdGa₃, in space group Cmcm, lies 18 meV per atom below the crystal. That structure has a formation energy of −0.618 eV per atom and 21.8 Å³ per atom, and is listed with 10 atoms in its primitive cell. On its own mesh of k-points, that structure's gap is zero in r²SCAN.", "No moments survive from a start with parallel spins."]}, "run_times": {"relaxation_and_ground_state": ["The learned potential PET-MAD, first guess at the structure, which DFT may not use (5 atoms): 15 s on 4 vCPUs (AMD EPYC).", "r²SCAN single point, 5 runs (5 atoms): from 6 s (288 k-points, light settings) to 19 s (288 k-points, spin-polarised, light settings) on 4 vCPUs (Intel Xeon), summing to 69 s.", "r²SCAN relaxation, 2 runs (5 atoms): 19 s (147 k-points, 5 steps) and 32 s (400 k-points, 6 steps) on 4 vCPUs (Intel Xeon).", "r²SCAN single point with band energies (5 atoms, 400 k-points, bands at 184 k-points): 18 s on 4 vCPUs (Intel Xeon).", "Together these used 10 vCPU-minutes."]}}